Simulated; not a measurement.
{"formula": "Cr2SeSBr2", "space_group": "Pmm2", "property": "Bader charges", "method": {"name": "r²SCAN+rVV10, with Bader's analysis of the density", "program": "our DFT code", "known_error": "In our tests on over 100 crystals, our DFT code's and VASP's mean charges of an element differed by 0.01 e in the median, and by about 0.3 e at most, in perchlorates, where our DFT code's match a calculation with all the electrons."}, "notes": ["A Bader charge is not an oxidation state: in a salt it's usually smaller, and in an alloy it also counts how the atoms share the space.", "Our own script averages the atoms' charges, and gives any maximum of the density on a bond between two like atoms of a non-metal or metalloid to those atoms.", "The remaining notes are on the crystal's structure and ground state.", "Without a U, the gap in r²SCAN+rVV10 of a compound with moments on an open d shell can be several times too narrow.", "r²SCAN+rVV10 can choose the wrong magnetic order, or give one to a crystal that really has none."], "caution": "The crystal's structure or ground state is in some doubt; see the notes after the results.", "structure": {"cell": {"a": 3.568, "b": 4.902, "c": 7.861}, "sites": [["Cr", "1a", 0, 0, 0], ["Cr", "1d", 0.5, 0.5, 0.2628], ["Se", "1b", 0, 0.5, 0.0426], ["S", "1c", 0.5, 0, 0.2061], ["Br", "1b", 0, 0.5, 0.4866], ["Br", "1c", 0.5, 0, 0.7748]], "relaxed_in": "r²SCAN+rVV10", "starting_structure": "a calculated one, made by putting other elements into a structure from the Materials Project or the Crystallography Open Database and relaxing it with the learned potential PET-OMat"}, "values": {"mean_charges_e": {"Cr": 1.38, "Se": -0.77, "S": -0.93, "Br": -0.53}, "mean_basin_volumes_Å3": {"Cr": 10.1, "Se": 25.6, "S": 24.2, "Br": 33.7}}, "ground_state": {"method": "r²SCAN+rVV10", "program": "our DFT code", "energy_above_hull_meV_per_atom": 18, "magnetic_order": "ferromagnetic", "kind_of_order_is_decided_in_this_method": false}, "notes_on_the_results": {"notes": ["The remaining notes are on the crystal's structure and ground state.", "The magnetic order is undecided, since the lowest states are too close to rank with confidence.", "The gap depends on the order: in r²SCAN+rVV10 and on the same k-points, another state, with opposed spins and no net moment, has a gap that is 0.15 eV wider."]}, "run_times": {"this_property": ["Our DFT code, r²SCAN+rVV10 single point with Bader charges (6 atoms, 288 k-points, spin-polarised): 45 s on 4 vCPUs (Intel Xeon)."]}}